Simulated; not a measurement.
{"what": "Modifying a surface, as before an etch: added Br, on bare Rh(100)", "coverage": "16 Br atoms in the cell, which is 13.9 per nm², or 1 for each (1×1) cell of the unreconstructed face", "series": "The coverage changes, through 1, 4, 8, 12 and 16 in the cell.", "method": "Plane-wave PAW DFT in our DFT code, with a smooth cutoff centred on 570 eV, a Γ-centred 3×3 mesh, a dipole correction, and Gaussian smearing of 0.2 eV, extrapolated to zero. Slabs and gases were relaxed in r²SCAN+rVV10. RPBE and rev-vdW-DF2 are single points on the r²SCAN+rVV10 structures and lattice, and of those only rev-vdW-DF2 has dispersion. The cell keeps the untreated lattice, so a modified layer can be strained. Energies have no zero-point, thermal or spin–orbit terms, and none is a barrier. Each slab's energy had a search for lower electronic states, spin-polarised ones included. Each gas is the lowest of a few shapes, in each functional's own lowest spin, which needn't be the measured ground state.", "starting_surface": "Rh₈₀, over 114.8 Å². The slab was cut from the bulk crystal, with 5 atomic layers. The lowest 2 are held at the bulk's places.", "search": "Basin hopping with short anneals, on the learned potentials PET-MAD-XS and PET-MAD-S (1.6), which have no spin, tried 34,542 structures, with the added atoms on the surface, in its bonds and beneath it. From the lowest, 400 more were tried on another learned potential. In at least one round the lowest there didn't count, as part of its layer had come off or stood too high. The lowest structures on like materials, at a lower coverage (repeated at other sites) and with other added elements were also tried here, first on a learned potential. The surface's own atoms could move, but none was added or lost. A structure didn't count if a molecule had come off, if two like added atoms had bonded, if one lay among the held atoms, or if it stood over 6 Å above the starting top. DFT calculated 20 of them and relaxed 10, with PET-MAD-S choosing the optimiser's steps. DFT ranked them without spin, apart from the few that had a search for lower states, and then tried 19 of the others again with spin. The lowest in this cell needn't be the real surface's form, nor one that it can reach.", "known_errors": "This kind's check against measurements passed for structures, and missed for energies and levels. In r²SCAN+rVV10, 25 bond lengths of adatoms on metals, Si and Ge were off by a mean 1.3% (0.03 Å), and the commonest site was right in all 30 layers, though for I on Ni(100) the lowest structure was a rebuilt one, and not the measured overlayer. It overbound H, O, Cl and I on metals by a mean 12% of the bond to the free atom (0.41 eV in 14 cases, against a mark of 8%), and by 28% in the four with a halogen. On those 14, rev-vdW-DF2 erred by 12% and RPBE by 5%. They take the lowest calculated coverage, which can be below the measured one. In r²SCAN+rVV10, eight changes of a work function, ionisation energy or electron affinity were off by a mean 38% (0.51 eV, against a mark of 25%), and 11 of 12 measured signs were right. The largest error was 87% (2.6 eV), for O on diamond, where the search found a rebuilt layer that the real surface needn't have. Against nine measured enthalpies of reactions among main-group gases, the bare electronic energies were off by a mean 2% (0.16 eV) in r²SCAN+rVV10, 8% in RPBE, 5% in rev-vdW-DF2 and 2% in HSE06. Against four of tungsten's fluorides, which also lack spin–orbit coupling, r²SCAN+rVV10 overbound by a mean 7% (0.9 eV). Removal energies haven't been checked against measurements, and aren't etch rates. They can jump by several eV between coverages, with how well the hole heals. Of about 1,600 whose remaining atoms another calculation also reached, a fifth were over 10% lower with the rest in its lowest known form. RPBE's removal energies can be far below the others'. In one test each on Si, TiN and HfO₂, relaxing the slabs in RPBE at its own volume raised them by 1, 5 and 19% (up to 0.65 eV), which closed under a fifth of that difference. A second search, twice as hard and from another seed, ended over 0.05 eV a cell above or below the first in 3 of 78 plain overlayers, and in 33 of 76 rebuilt layers. Those 33 differed by a median 3% of the mean reaction energy (0.04 eV), and four by over 10%. On the same structures and one k-point, VASP differed from our DFT code by a mean 0.7% in both 173 reaction energies (0.01 eV) and 100 removal energies (0.03 eV). Lower structures can still have been missed. A rebuilt layer's shift of levels depends on the structure that its search ended in, which all the methods share. In 76 such layers a second search moved it by a mean 22% (0.24 eV) in r²SCAN+rVV10, and by up to 2 eV, with a change of sign. It moved 78 plain overlayers' shifts by a mean 4%, and seven of those by 0.05 to 0.5 eV.", "doubts": ["Some of these results are doubtful; see the notes after them."], "lowest_structure_in_r²SCAN+rVV10": "Back bonds broken in the cell: 32. Added atoms that lie beneath a neighbour: 4. Atoms other than H, N, O, S and halogens that lie over 1.2 Å from the starting places that they best match: 4 Rh (up to 5.9 Å; 4 lifted by over 1.5 Å, and at most 4.2).", "reaction_energies_eV (negative is downhill)": [{"reaction": "1/2 Br₂(g) → Br(surface)", "mean_from_the_starting_surface": {"r²SCAN+rVV10": -1.5, "RPBE": -0.83, "rev-vdW-DF2": -1.24}, "methods_on_its_sign": "they agree", "mean_from_12_to_16_in_the_cell": {"r²SCAN+rVV10": -0.58, "RPBE": -0.25, "rev-vdW-DF2": -0.3}}, {"reaction": "Br(g) → Br(surface)", "mean_from_the_starting_surface": {"r²SCAN+rVV10": -2.67, "RPBE": -1.95, "rev-vdW-DF2": -2.48}, "methods_on_its_sign": "they agree"}, {"reaction": "HBr(g) → Br(surface) + 1/2 H₂(g)", "mean_from_the_starting_surface": {"r²SCAN+rVV10": -0.98, "RPBE": -0.35, "rev-vdW-DF2": -0.8}, "methods_on_its_sign": "they agree"}], "taking_off_an_atom": {"about": "The energy to take one atom of the surface into the gas, alone or with ligands from within 5 Å. PET-MAD-S ranked up to 12 unlike atoms that have enough within that reach, mostly with only their own and the nearest others, and DFT relaxed what the easiest of those left behind. That had no further search, so each value is an upper bound on its reaction's energy in this cell. A lone atom was taken from a modified site. Bonds and moves are net changes, since a like atom can drop into the hole. Only these products were tried.", "from_this_surface": [{"leaves_as": "Rh(g)", "its_unpaired_electrons_in_r²SCAN+rVV10": 3, "energy_eV": {"r²SCAN+rVV10": 6.09, "RPBE": 5.34, "rev-vdW-DF2": 5.88}, "methods_on_the_sign": "they agree", "bonds_cut": {"Rh–Br": 5}, "atoms_tried": 3, "largest_move_of_the_rest_Å": 0.46, "doubts": ["Some of these results are doubtful; see the notes after them."], "notes_on_the_results": {"doubts": ["It's magnetic in r²SCAN+rVV10 (9.1 μB over all atoms) but hardly or not at all in RPBE, so that may be r²SCAN's known excess of magnetism.", "In RPBE the program warned of: unconfirmed state."]}}, {"leaves_as": "RhBr₃(g)", "its_unpaired_electrons_in_r²SCAN+rVV10": 2, "energy_eV": {"r²SCAN+rVV10": 4.5, "RPBE": 2.78, "rev-vdW-DF2": 4.08}, "methods_on_the_sign": "they agree", "bonds_cut": {"Rh–Br": 5}, "net_bonds_gained_by_the_rest": {"Rh–Rh": 1, "Rh–Br": -2}, "its_ligands": "It had 3 of its 3 ligands already.", "atoms_tried": 4, "largest_move_of_the_rest_Å": 2.3, "doubts": ["Some of these results are doubtful; see the notes after them."], "notes_on_the_results": {"doubts": ["It's magnetic in r²SCAN+rVV10 (8.4 μB over all atoms) but hardly or not at all in RPBE, so that may be r²SCAN's known excess of magnetism."]}}], "from_the_starting_surface": [{"leaves_as": "Rh(g)", "its_unpaired_electrons_in_r²SCAN+rVV10": 3, "energy_eV": {"r²SCAN+rVV10": 6.48, "RPBE": 5.55, "rev-vdW-DF2": 6.83}, "methods_on_the_sign": "they agree", "bonds_cut": {"Rh–Rh": 8}, "atoms_tried": 1, "largest_move_of_the_rest_Å": 0.04, "doubts": ["Some of these results are doubtful; see the notes after them."], "notes_on_the_results": {"doubts": ["In r²SCAN+rVV10 the program warned of: unconfirmed nonmagnetic state."]}}]}, "the_modified_layer": {"about": "All in r²SCAN+rVV10, as means over each group. For the surface's own atoms, two numbers are the values before and after the modification. Bonds are judged by distance. A back bond joins two of the starting surface's atoms, other than H and terminal groups, and counts as broken once it's 25% longer or another atom has gone into it. ICOHP (more negative for a stronger covalent bond, and not a bond energy) and the bond order ICOBI come from our DFT code's own, still provisional projection, and compare only between bonds of the same elements. Bader's charges are left out where their basins are in doubt. Löwdin's depend on the projection, and show only trends.", "added_atoms": [{"atoms": "8 Br, bonded to 2 Rh", "height_over_those_Å": 0.15, "Bader_charge_e": -0.33, "Löwdin_charge_e": -0.23, "Br–Rh": {"length_Å": 2.513, "ICOHP_eV": -2.24, "ICOBI": 0.45}}, {"atoms": "3 Br, bonded to 3 Rh", "height_over_those_Å": 1.68, "Bader_charge_e": -0.27, "Löwdin_charge_e": -0.13, "Br–Rh": {"length_Å": 2.553, "range_Å": [2.52, 2.62], "ICOHP_eV": -1.76, "ICOBI": 0.27}}, {"atoms": "3 Br, bonded to 4 Rh, with at least one of those over 0.6 Å above it", "height_over_those_Å": 0.58, "Bader_charge_e": -0.24, "Löwdin_charge_e": -0.05, "Br–Rh": {"length_Å": 2.557, "range_Å": [2.5, 2.66], "ICOHP_eV": -1.64, "ICOBI": 0.25}}, {"atoms": "1 Br, bonded to 3 Rh, with at least one of those over 0.6 Å above it", "height_over_those_Å": 0.18, "Bader_charge_e": -0.28, "Löwdin_charge_e": -0.12, "Br–Rh": {"length_Å": 2.514, "range_Å": [2.46, 2.61], "ICOHP_eV": -1.98, "ICOBI": 0.31}}, {"atoms": "1 Br, bonded to 4 Rh", "height_over_those_Å": 1.78, "Bader_charge_e": -0.25, "Löwdin_charge_e": -0.09, "Br–Rh": {"length_Å": 2.612, "ICOHP_eV": -1.43, "ICOBI": 0.21}}], "lowest_and_highest_added_atom_over_the_starting_top_Å": [1.54, 4.37], "mean_distance_to_the_nearest_like_added_atom_Å": {"Br": 3.44}, "the_surface's_atoms": [{"atoms": "12 Rh, bonded to 2 Br of the added atoms", "rise_Å": -0.02, "Bader_charge_e": [-0.04, 0.16], "change_of_Löwdin_charge_e": 0.14, "back_bonds_an_atom": {"before": 8.0, "kept": 6.7, "broken": 1.3}, "kept_back_bonds": {"to": "Rh", "length_Å": [2.644, 2.645], "ICOHP_eV": [-1.31, -1.3], "ICOBI": [0.264, 0.271]}}, {"atoms": "4 lifted Rh, bonded to 5 Br of the added atoms", "rise_Å": 4.16, "Bader_charge_e": [-0.04, 0.61], "change_of_Löwdin_charge_e": 0.41, "size_of_the_Hirshfeld_moment_μB": [0, 0.7], "back_bonds_an_atom": {"before": 8.0, "kept": 0.0, "broken": 8.0}}], "broken_back_bonds_in_the_cell": 32, "the_cell's_net_and_summed_absolute_moments_μB": {"after": [6.75, 9.7], "note": "5.6 of that last sum lies on the held atoms at the slab's back, and not in the modified layer."}}, "levels_eV": {"work_function_before_and_after": {"r²SCAN+rVV10": [5.2, 5.52], "RPBE": [4.92, 5.31], "rev-vdW-DF2": [5.38, 5.64]}, "its_change": {"r²SCAN+rVV10": 0.32, "RPBE": 0.39, "rev-vdW-DF2": 0.26}}, "other_structures": {"others_that_r²SCAN+rVV10_relaxed_to_within_0.01_to_0.2_eV_a_cell": 1, "some_with_other_sites_or_bonds (which needn't be the next lowest)": [{"r²SCAN+rVV10_energy_above_this_one_eV_a_cell": 0.3, "added_atoms": "4 Br bonded to 2 Rh; 4 Br bonded to 2 Rh, with at least one of those over 0.6 Å above it; 3 Br bonded to 4 Rh; 2 Br bonded to 1 Rh; 2 Br bonded to 3 Rh, with at least one of those over 0.6 Å above it; 1 Br bonded to 3 Rh. Broken bonds of the surface's own: 22."}]}, "structure": {"about": "Relaxed in r²SCAN+rVV10, in Cartesian Å, and without its 32 deepest atoms.", "cell": [[10.714, 0.0, 0.0], [0.0, 10.714, 0.0], [0.0, 0.0, 27.0]], "added": ["Br 5.18 7.84 13.88", "Br 10.53 2.49 13.86", "Br 7.85 5.16 13.86", "Br 2.50 10.52 13.84", "Br 2.85 5.51 13.83", "Br 5.52 2.84 13.82", "Br 8.21 0.16 13.78", "Br 0.18 8.20 13.75", "Br 10.70 5.34 11.28", "Br 2.66 2.64 11.19", "Br 5.43 10.63 11.17", "Br 7.93 8.12 11.15", "Br 7.89 2.79 11.11", "Br 0.13 0.13 11.11", "Br 2.85 7.89 11.11", "Br 5.37 5.36 11.05"], "others": ["Rh 8.03 2.66 13.68", "Rh 2.68 8.02 13.68", "Rh 5.35 5.34 13.67", "Rh 0.00 10.70 13.66", "Rh 9.35 6.70 9.51", "Rh 1.36 4.00 9.50", "Rh 9.37 9.38 9.50", "Rh 1.35 6.69 9.50", "Rh 9.37 4.01 9.50", "Rh 1.35 9.37 9.49", "Rh 9.35 1.34 9.49", "Rh 4.02 1.35 9.48", "Rh 4.03 4.02 9.48", "Rh 4.03 9.39 9.47", "Rh 6.69 1.31 9.47", "Rh 6.68 6.71 9.46", "Rh 0.00 5.35 7.71", "Rh 5.35 5.37 7.71", "Rh 2.70 8.03 7.71", "Rh 10.71 10.71 7.71", "Rh 8.03 2.68 7.70", "Rh 2.68 2.68 7.70", "Rh 8.03 8.04 7.70", "Rh 5.35 10.71 7.69", "Rh 7.99 5.34 7.68", "Rh 5.36 8.04 7.67", "Rh 5.38 2.71 7.67", "Rh 2.71 5.38 7.66", "Rh 0.02 2.65 7.66", "Rh 8.00 10.69 7.66", "Rh 2.67 0.02 7.66", "Rh 10.71 8.04 7.63", "Rh 6.70 6.70 5.79", "Rh 6.69 4.02 5.79", "Rh 6.70 1.34 5.78", "Rh 1.34 9.38 5.78", "Rh 1.34 4.01 5.78", "Rh 4.02 6.69 5.78", "Rh 6.70 9.38 5.78", "Rh 9.38 1.34 5.78", "Rh 1.34 1.34 5.78", "Rh 4.02 4.01 5.77", "Rh 1.34 6.69 5.77", "Rh 9.37 4.03 5.77", "Rh 4.02 9.36 5.77", "Rh 4.01 1.34 5.77", "Rh 9.38 6.70 5.77", "Rh 9.37 9.38 5.76"]}, "notes_on_the_results": {"doubts": ["It's magnetic in r²SCAN+rVV10 (9.7 μB over all atoms) but hardly or not at all in RPBE, so that may be r²SCAN's known excess of magnetism.", "In r²SCAN+rVV10 the program warned of: unconfirmed state.", "In RPBE the program warned of: unconfirmed state.", "In rev-vdW-DF2 the program warned of: unconfirmed state.", "Of the starting surface: In r²SCAN+rVV10 the program warned of: unconfirmed nonmagnetic state."]}, "run_times": ["r²SCAN+rVV10 relaxation of the starting surface in our DFT code, with other functionals' single points (80 atoms): 3,024 s on 16 vCPUs (AMD EPYC).", "r²SCAN+rVV10 relaxations of a gas in our DFT code, with other functionals' single points, 6 runs (1 to 4 atoms): 29 to 2,621 s each on 8 vCPUs (AMD EPYC).", "relaxations with the treatment undone, on the learned potential PET-MAD-S (1.6): 38 s on 32 vCPUs (AMD EPYC).", "r²SCAN+rVV10 relaxations of the surfaces that products leave behind, in our DFT code, with other functionals' single points, 2 runs (79 to 95 atoms): 1,570 to 9,668 s each on 32 vCPUs (AMD EPYC).", "basin hopping on the learned potentials PET-MAD-XS and PET-MAD-S (1.6), 2 runs (96 atoms): 2,525 to 2,699 s each on 16 vCPUs (AMD EPYC, Intel Xeon).", "random changes to structures, with no calculation, 2 runs: 6 to 8 s each on 4 vCPUs (AMD EPYC).", "relaxations with a learned potential, and not DFT, 7 runs (96 atoms): 1 to 13 s each on one shared H100.", "r²SCAN+rVV10 relaxations of a coverage's candidates in our DFT code, with other functionals' single points, 2 runs (96 atoms): 7,638 to 18,602 s each on 32 vCPUs (AMD EPYC)."]}